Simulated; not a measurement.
{"material": "amorphous SiO₂/largely crystalline HfO₂ with an oxide layer of 75% Ac and 25% Sr", "family": "dipole layers between amorphous silica and largely crystalline hafnia", "design": {"dopant": "Ac", "codopant": "Sr", "share": 25}, "added_cations_1e14_per_cm2": {"Ac": 5.44, "Sr": 1.81}, "method": "Learned potentials made this structure. NEP89 quenched the two films, and PET-MAD relaxed them, and then, with every mass set to 25 u, melted the middle of the stack at 5000 K, held it at 3200 K for 4.5 ps, cooled it to 1400 K in 9 ps and then to 100 K, and relaxed it. r²SCAN at 500 eV (PAW, Γ point, dipole correction) then relaxed it for up to 12 steps, towards 0.12 eV/Å. Atoms tagged 0 stayed where the potentials put them, and those tagged 2 moved as one body. The undoped stacks' and crystalline oxides' values were calculated beforehand in the DFT code, with the same PAW files. A threshold shift is the vacuum step of a blank, which is the same stack with a layer of HfO₂, less this stack's.", "check_against_measurements": "This method missed its check: for six elements, differences between mean shifts were 0.32 V off, where 0.25 was allowed and predicting no change gives 0.44. That supports a large change's direction, and not its size. The other quantities are unchecked. No measured shift was compared for Ac. Measured with Sr alone, in other stacks: the most negative of five caps of unknown dose (Kirsch et al., Applied Physics Letters, 2008), whose shifts were 0.25 to 0.6 V in size (Sivasubramani et al., VLSI Symposium 2007).", "limits": "There is no silicon channel, gate metal or fixed charge, and the layer was put at the interface by hand. The potentials have no explicit long-range electrostatics. PET-MAD's energies favour large dipoles more than r²SCAN's do, so it probably exaggerates differences between layers. The slab's free faces can set its gap. The melt's height is fixed by an assumed volume for each oxide, which the added thickness mostly repeats.", "note": "This is one small glass. Its step scatters from glass to glass by 0.6 to 1.2 V, depending on the layer, so only the mean of many is a prediction. A state's shares are as the DFT code divides it among the atoms, and another division would give other shares.", "zero_of_the_shifts": "The blank only adds HfO₂ to HfO₂, which should shift nothing, yet its vacuum step lies 0.26 ± 0.05 V from that of the stack with no layer, for an unknown cause. So the zero of these shifts is unsure by about that much, and those from the blank were mostly more negative than the measured ones.", "threshold_shift_of_all_cells_V": {"mean": -0.721, "standard_error": 0.079, "cells": 128, "mean_from_the_stack_with_no_layer": -0.456}, "r2SCAN": {"vacuum_step_hafnia_less_silica_eV": -2.64, "slab_gap_eV": 3.211, "highest_filled_state_shares": {"O": 0.9, "Si": 0.01, "Hf": 0.0, "Ac": 0.06, "Sr": 0.02}, "lowest_empty_state_shares": {"O": 0.4, "Si": 0.0, "Hf": 0.6, "Ac": 0.0, "Sr": 0.0}, "threshold_shift_V": 1.07, "largest_force_left_eV_per_angstrom": 0.382, "dopants": {"Ac": {"effective_coordination_number": 5.5, "oxygen_bond_angstrom": 2.542, "share_of_its_oxygens_on_Si": 0.43, "share_of_its_oxygens_on_Hf": 0.63}, "Sr": {"effective_coordination_number": 5.92, "oxygen_bond_angstrom": 2.532, "share_of_its_oxygens_on_Si": 0.73, "share_of_its_oxygens_on_Hf": 0.27}}, "Si_O_Si_bridges": 43, "oxygens_on_one_Si": 11, "O_O_bonds": 0}, "structure_from_the_learned_potentials": {"cell_angstrom": [10.5, 10.5, 30.0], "elements": "O Si Si O O Si Si O O Si O O O O O O Si Si O O O O O Si O O O O O Si O O Si Si Si O O O O O Si O Si O O Si O Si O O O O O O Si Si Si O Si O Si O O O O O Si Si Si O O O O O O O Hf O O Hf Hf O Hf O Hf O O Hf O O O Hf O O Hf O Hf O O Hf O O O O Hf O O O Hf Hf O O O Hf O Hf O Hf O O O Hf O Hf O Hf O O O Hf O O Hf O O Hf O Hf O O O Hf O O Ac Ac O O O O Sr O Ac Ac Ac O O O O Sr O Ac O", "tags": "0111011010010010000011001111000001011000110100110100011000110100110110001221211212112121121222211112112222122112222121112112211212111221221121221111111111111111111", "positions_angstrom": [[3.617, 1.126, 7.522], [7.376, 2.054, 15.783], [7.266, 2.479, 11.252], [7.606, 4.085, 11.618], [2.63, 7.328, 5.695], [6.818, 5.5, 11.928], [1.653, 1.078, 10.917], [6.095, 4.151, 5.932], [7.992, 6.461, 12.596], [1.507, 3.139, 6.318], [9.418, 0.23, 6.149], [1.307, 8.052, 9.776], [2.141, 4.634, 6.079], [0.182, 6.115, 6.141], [6.027, 2.684, 10.245], [10.441, 2.784, 5.985], [6.279, 2.517, 6.122], [1.749, 6.162, 6.471], [7.219, 9.412, 7.0], [8.988, 1.961, 8.072], [2.261, 10.12, 11.276], [8.164, 0.763, 15.097], [2.459, 2.173, 5.421], [8.832, 9.543, 7.101], [5.709, 5.285, 13.065], [8.504, 1.599, 10.536], [6.882, 8.755, 11.816], [4.22, 8.33, 11.141], [9.32, 8.074, 6.705], [2.61, 7.685, 8.791], [4.846, 8.746, 6.462], [6.202, 2.205, 7.721], [6.778, 5.261, 6.922], [8.292, 8.074, 12.136], [9.443, 6.507, 7.077], [6.981, 1.596, 12.543], [4.023, 4.206, 14.746], [1.699, 2.822, 7.913], [9.465, 6.393, 8.708], [7.808, 2.2, 5.67], [1.583, 6.268, 12.391], [6.051, 6.272, 10.714], [3.26, 8.761, 6.238], [9.419, 7.876, 10.945], [5.09, 1.649, 5.406], [9.194, 1.832, 6.447], [2.833, 1.778, 10.055], [3.064, 9.008, 12.09], [9.324, 9.931, 8.6], [0.768, 5.947, 10.998], [3.969, 6.852, 9.104], [2.619, 8.9, 7.716], [6.53, 4.688, 8.422], [1.935, 7.874, 12.545], [4.336, 5.507, 13.888], [3.077, 2.262, 8.549], [6.088, 8.315, 7.368], [6.265, 6.781, 6.878], [10.477, 7.055, 9.992], [0.375, 0.924, 9.918], [3.602, 1.123, 5.891], [3.081, 5.597, 12.732], [8.343, 5.433, 6.578], [1.749, 6.509, 8.078], [4.508, 6.798, 14.894], [0.678, 5.86, 13.651], [5.746, 3.326, 8.799], [9.4, 0.957, 9.282], [5.156, 7.48, 10.095], [5.972, 8.356, 9.001], [3.092, 10.142, 5.388], [4.138, 3.494, 8.649], [9.139, 4.708, 19.439], [0.285, 7.888, 22.588], [0.333, 9.639, 24.543], [8.194, 2.404, 17.211], [1.699, 9.638, 23.068], [4.475, 2.219, 19.499], [2.338, 2.242, 16.118], [6.948, 2.631, 23.087], [0.169, 7.97, 20.466], [5.537, 0.886, 22.598], [7.963, 2.791, 19.172], [4.378, 9.832, 20.052], [9.54, 4.382, 24.179], [1.283, 7.898, 18.781], [8.392, 9.635, 24.608], [5.518, 7.319, 16.626], [4.466, 5.682, 17.71], [8.059, 4.381, 22.8], [8.911, 7.53, 19.59], [6.948, 6.132, 23.086], [3.135, 9.636, 24.603], [8.394, 6.135, 24.608], [1.699, 2.637, 23.066], [5.851, 1.505, 15.948], [5.383, 8.008, 20.501], [1.658, 0.421, 18.709], [7.118, 0.836, 19.093], [6.951, 9.633, 23.082], [1.626, 9.514, 20.912], [6.768, 9.566, 20.964], [5.578, 2.631, 24.559], [5.532, 4.38, 22.6], [1.698, 6.138, 23.068], [2.814, 7.888, 22.784], [1.758, 6.057, 16.46], [8.062, 7.883, 22.795], [9.538, 7.884, 24.178], [7.586, 6.04, 18.93], [6.485, 6.246, 20.739], [5.534, 7.877, 22.6], [8.393, 2.631, 24.612], [9.54, 0.884, 24.177], [5.579, 6.129, 24.559], [2.777, 9.283, 18.998], [0.282, 4.386, 22.587], [5.627, 0.951, 20.448], [9.725, 7.414, 15.682], [6.843, 2.589, 20.97], [0.335, 2.637, 24.544], [2.602, 6.294, 18.14], [6.601, 4.239, 18.859], [4.281, 4.385, 24.181], [5.577, 9.633, 24.549], [8.819, 9.139, 15.566], [0.999, 6.143, 20.931], [2.816, 0.885, 22.782], [1.549, 2.632, 20.986], [4.281, 7.884, 24.181], [6.422, 8.029, 18.697], [8.848, 8.973, 13.394], [0.617, 0.86, 20.406], [2.812, 4.39, 22.784], [0.334, 6.135, 24.545], [8.032, 9.466, 19.157], [0.287, 0.891, 22.586], [4.282, 0.884, 24.179], [9.653, 9.914, 20.292], [3.68, 7.215, 19.917], [8.065, 0.884, 22.792], [0.484, 4.269, 20.308], [3.136, 2.636, 24.595], [3.136, 6.138, 24.6], [0.217, 1.518, 16.688], [9.017, 5.14, 14.897], [2.036, 4.564, 19.068], [7.18, 6.2, 16.971], [1.216, 1.839, 12.244], [3.582, 8.323, 17.357], [9.567, 1.097, 13.126], [6.688, 8.664, 15.622], [4.602, 4.424, 20.306], [1.561, 7.976, 15.18], [4.309, 3.068, 16.814], [3.692, 9.55, 13.456], [9.952, 2.285, 19.534], [8.906, 9.792, 17.468], [10.226, 3.07, 14.889], [1.897, 3.382, 13.947], [0.185, 10.035, 15.292], [6.024, 10.151, 13.65], [7.38, 3.456, 15.011]]}, "structure_after_r2SCAN": {"cell_angstrom": [10.5, 10.5, 30.0], "elements": "O Si Si O O Si Si O O Si O O O O O O Si Si O O O O O Si O O O O O Si O O Si Si Si O O O O O Si O Si O O Si O Si O O O O O O Si Si Si O Si O Si O O O O O Si Si Si O O O O O O O Hf O O Hf Hf O Hf O Hf O O Hf O O O Hf O O Hf O Hf O O Hf O O O O Hf O O O Hf Hf O O O Hf O Hf O Hf O O O Hf O Hf O Hf O O O Hf O O Hf O O Hf O Hf O O O Hf O O Ac Ac O O O O Sr O Ac Ac Ac O O O O Sr O Ac O", "tags": "0111011010010010000011001111000001011000110100110100011000110100110110001221211212112121121222211112112222122112222121112112211212111221221121221111111111111111111", "positions_angstrom": [[3.617, 1.126, 7.522], [7.145, 1.492, 15.607], [7.18, 2.25, 11.228], [7.558, 3.818, 11.692], [2.63, 7.328, 5.695], [6.679, 5.226, 11.783], [1.648, 0.992, 10.886], [6.095, 4.151, 5.932], [7.869, 6.211, 12.366], [1.507, 3.139, 6.318], [9.418, 0.23, 6.149], [1.265, 8.037, 9.755], [2.141, 4.634, 6.079], [0.182, 6.115, 6.141], [5.987, 2.612, 10.216], [10.441, 2.784, 5.985], [6.279, 2.517, 6.122], [1.749, 6.162, 6.471], [7.219, 9.412, 7.0], [8.988, 1.961, 8.072], [2.178, 10.001, 11.27], [8.006, 0.313, 14.863], [2.459, 2.173, 5.421], [8.832, 9.543, 7.101], [5.658, 5.026, 13.009], [8.468, 1.458, 10.518], [6.604, 8.245, 11.321], [4.133, 8.238, 11.203], [9.32, 8.074, 6.705], [2.61, 7.685, 8.791], [4.846, 8.746, 6.462], [6.202, 2.205, 7.721], [6.778, 5.261, 6.922], [8.059, 7.779, 11.853], [9.443, 6.507, 7.077], [6.827, 1.268, 12.421], [3.859, 3.756, 14.388], [1.699, 2.822, 7.913], [9.465, 6.393, 8.708], [7.808, 2.2, 5.67], [1.49, 5.99, 12.184], [5.845, 5.933, 10.601], [3.26, 8.761, 6.238], [9.373, 7.773, 10.891], [5.09, 1.649, 5.406], [9.194, 1.832, 6.447], [2.846, 1.693, 10.041], [2.881, 8.809, 12.078], [9.324, 9.931, 8.6], [0.705, 5.78, 10.776], [3.969, 6.852, 9.104], [2.619, 8.9, 7.716], [6.53, 4.688, 8.422], [1.782, 7.608, 12.407], [4.167, 5.124, 13.644], [3.077, 2.262, 8.549], [6.088, 8.315, 7.368], [6.265, 6.781, 6.878], [10.473, 7.003, 9.922], [0.388, 0.914, 9.854], [3.602, 1.123, 5.891], [2.991, 5.323, 12.466], [8.343, 5.433, 6.578], [1.749, 6.509, 8.078], [4.225, 6.364, 14.715], [0.566, 5.538, 13.409], [5.746, 3.326, 8.799], [9.407, 0.939, 9.258], [5.263, 7.477, 10.203], [5.972, 8.356, 9.001], [3.092, 10.142, 5.388], [4.138, 3.494, 8.649], [8.866, 4.073, 19.172], [-0.022, 7.243, 22.314], [0.027, 8.994, 24.269], [7.99, 1.767, 17.025], [1.393, 8.992, 22.794], [4.239, 1.561, 19.194], [2.104, 1.879, 15.923], [6.642, 1.986, 22.813], [-0.105, 7.321, 20.174], [5.23, 0.24, 22.324], [7.71, 2.168, 18.936], [4.111, 9.202, 19.819], [9.234, 3.736, 23.905], [1.011, 7.254, 18.507], [8.086, 8.99, 24.334], [5.283, 6.826, 16.397], [4.231, 5.105, 17.504], [7.753, 3.735, 22.526], [8.644, 6.883, 19.311], [6.642, 5.486, 22.812], [2.828, 8.99, 24.329], [8.088, 5.49, 24.334], [1.393, 1.991, 22.792], [5.67, 0.774, 15.715], [5.116, 7.377, 20.225], [1.377, -0.231, 18.446], [6.884, 0.197, 18.853], [6.645, 8.988, 22.808], [1.353, 8.866, 20.659], [6.507, 8.917, 20.711], [5.272, 1.986, 24.285], [5.226, 3.735, 22.326], [1.392, 5.492, 22.794], [2.508, 7.243, 22.51], [1.547, 5.438, 16.165], [7.756, 7.238, 22.521], [9.232, 7.238, 23.904], [7.315, 5.401, 18.643], [6.204, 5.606, 20.466], [5.228, 7.231, 22.326], [8.086, 1.985, 24.338], [9.234, 0.239, 23.903], [5.272, 5.484, 24.285], [2.515, 8.642, 18.763], [-0.024, 3.741, 22.313], [5.363, 0.309, 20.156], [9.421, 6.931, 15.304], [6.548, 1.961, 20.718], [0.029, 1.992, 24.27], [2.338, 5.665, 17.851], [6.345, 3.596, 18.554], [3.975, 3.74, 23.906], [5.271, 8.988, 24.275], [8.578, 8.664, 15.287], [0.702, 5.502, 20.692], [2.51, 0.24, 22.508], [1.283, 1.991, 20.727], [3.975, 7.239, 23.906], [6.155, 7.43, 18.44], [8.297, 8.761, 13.13], [0.353, 0.215, 20.116], [2.506, 3.744, 22.51], [0.028, 5.49, 24.271], [7.79, 8.834, 18.87], [-0.019, 0.246, 22.312], [3.976, 0.238, 23.905], [9.391, 9.261, 20.036], [3.387, 6.632, 19.672], [7.759, 0.238, 22.518], [0.217, 3.624, 20.027], [2.829, 1.991, 24.321], [2.829, 5.493, 24.326], [0.013, 1.028, 16.436], [8.585, 4.652, 14.59], [1.749, 3.968, 18.818], [6.936, 5.647, 16.699], [1.128, 1.693, 12.211], [3.336, 7.75, 17.125], [9.474, 0.684, 12.934], [6.441, 8.161, 15.427], [4.324, 3.769, 19.991], [1.378, 7.521, 14.978], [4.231, 2.59, 16.418], [3.392, 9.257, 13.528], [9.688, 1.661, 19.309], [8.703, 9.196, 17.231], [9.849, 2.624, 14.672], [1.558, 3.25, 13.944], [-0.067, 9.541, 14.986], [5.782, 9.804, 13.517], [6.88, 2.983, 15.069]]}, "run_times": ["melt and quench of 2 cells with the learned potential PET-MAD, 64 runs (163 atoms): 2,123 to 6,211 s each on 4 vCPUs (AMD EPYC, Intel Xeon).", "r²SCAN relaxation, 128 runs (163 atoms): 343 to 2,501 s each on 16 vCPUs (AMD EPYC, Intel Xeon).", "HSE06 single point, 4 runs (163 atoms): 776 to 2,224 s each on 16 vCPUs (AMD EPYC, Intel Xeon)."]}